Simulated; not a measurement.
{"formula": "Ti2CrRh", "space_group": "P4/mmm", "property": "magnetic moments under pressure", "method": {"name": "r²SCAN, from cells of slightly less and more volume with the shape and atoms relaxed, at 0 K", "program": "dft", "known_error": "In our tests of r²SCAN on three strongly magnetic metals, the net moment's fall with pressure was within 12% of the measured one in two of them, but three times too small in YFe₂, and in 29 crystals whose d ln m/d ln V was 1 or more, another meta-GGA found no magnetic order in half, and typically differed by a factor of two in the rest."}, "notes": ["The remaining notes are on the crystal's structure and ground state.", "r²SCAN puts the magnetic metals Cr, Fe and Co too low in energy beside many of their compounds, so one that has been made can seem unstable, most of all where that element is among its competing phases.", "r²SCAN can give a metal moments that are too large, or that the real one lacks, and can choose the wrong order."], "caution": "The crystal's structure or ground state is in some doubt; see the notes after the results.", "structure": {"cell": {"a": 3.041, "c": 6.212}, "sites": [["Ti", "2g", 0, 0, 0.2431], ["Cr", "1c", 0.5, 0.5, 0], ["Rh", "1d", 0.5, 0.5, 0.5]], "relaxed_in": "r²SCAN", "starting_structure": "a calculated one from the Open Quantum Materials Database"}, "values": {"log_moment_slope_with_log_volume": 3.44, "hydrostatic_bulk_modulus_GPa": 167}, "ground_state": {"method": "r²SCAN", "program": "dft", "energy_above_hull_meV_per_atom": 30, "magnetic_order": "ferromagnetic", "kind_of_order_is_decided_in_this_method": false}, "notes_on_the_results": {"notes": ["With 2% less and more volume (steps of 0.02 in ln V), and the shape and atoms relaxed, in the same magnetic order, the pressure changes by +3.51 and −3.19 GPa, which is a bulk modulus of 167 GPa. Each 1% of volume changes a by 0.32% and c by 0.35%.", "The integral of the spin density's size, which is 0.67 μB per atom, changes by −6.73% when squeezed and by +7.02% when stretched, so d ln m/d ln V is 3.44. The net moment changes by −0.018 and +0.020 μB per formula unit.", "The remaining notes are on the crystal's structure and ground state.", "Learned potentials relaxed some other structures of this formula and put them higher, and DFT didn't calculate them, so one may still be lower.", "The magnetic order is undecided, since the lowest states are too close to rank with confidence."]}, "run_times": {"this_property": ["r²SCAN relaxation in a fixed cell, 5 runs (4 atoms, 3,584 k-points, spin-polarised): from 12 s (1 step) to 20 s (3 steps) on 16 vCPUs (AMD EPYC), summing to 82 s."]}}